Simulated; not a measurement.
{"series": "Responses to fields and strains: GaN with 6 X on cation sites and 6 Ti on cation sites, in a cell of 48 formula units, stress-free", "what_changes": "the element X", "about": "These values are gathered from the members' own records, and the series may have further members that aren't given here. A pair of members is compared in the methods that have both. The methods disagree on it if two put it in opposite orders, each by more than any stated margin, and it's otherwise too close to tell if one is within that margin. Signs are counted likewise. A percentage is null where the mean size is within the margin. Agreement between methods doesn't show that they're right.", "quantities": [{"quantity": "the wurtzite phase's static permittivity along c", "methods_and_checks": ["DFT, for one domain at 0 K, from structures that the learned potential PET-MAD proposed. Each functional has its own relaxations. Against measurements, the static permittivity of stress-free cells in r²SCAN+rVV10 had errors of +0 to +1% (2 values) in GaN."], "members": [{"member": "Mg", "r²SCAN+rVV10": 12.26, "r²SCAN": 12.35, "PBEsol": 13.15, "LDA": 12.71, "HSE06": 11.98}, {"member": "Ca", "r²SCAN+rVV10": 12.84, "r²SCAN": 12.94, "PBEsol": 13.74, "LDA": 13.32, "HSE06": 12.49}, {"member": "Zn", "r²SCAN+rVV10": 12.86, "r²SCAN": 12.99, "PBEsol": 13.84, "LDA": 13.34, "HSE06": 12.54}, {"member": "Be", "r²SCAN+rVV10": 13.16, "r²SCAN": 13.28, "PBEsol": 14.04, "LDA": 13.6, "HSE06": 12.92}, {"member": "Sr", "r²SCAN+rVV10": 13.47, "r²SCAN": 13.61, "PBEsol": 14.41, "LDA": 13.94, "HSE06": 13.13}], "agreement": {"margin": 0.05, "all methods": {"on_each_member's_sign": {"agree": 5, "disagree": 0}, "on_each_pair's_order": {"agree": 9, "disagree": 0, "too_close_to_tell": 1}}, "r²SCAN against r²SCAN+rVV10": {"on_each_member's_sign": {"agree": 5, "disagree": 0}, "on_each_pair's_order": {"agree": 9, "disagree": 0, "too_close_to_tell": 1}, "mean_difference": 0.116, "mean_absolute_difference_as_percent_of_the_mean_size": 0.9, "mean_absolute_difference_in_changes_between_members_as_percent_of_their_mean_size": 4.7}, "PBEsol against r²SCAN+rVV10": {"on_each_member's_sign": {"agree": 5, "disagree": 0}, "on_each_pair's_order": {"agree": 9, "disagree": 0, "too_close_to_tell": 1}, "mean_difference": 0.918, "mean_absolute_difference_as_percent_of_the_mean_size": 7.1, "mean_absolute_difference_in_changes_between_members_as_percent_of_their_mean_size": 9.1}, "LDA against r²SCAN+rVV10": {"on_each_member's_sign": {"agree": 5, "disagree": 0}, "on_each_pair's_order": {"agree": 9, "disagree": 0, "too_close_to_tell": 1}, "mean_difference": 0.464, "mean_absolute_difference_as_percent_of_the_mean_size": 3.6, "mean_absolute_difference_in_changes_between_members_as_percent_of_their_mean_size": 4.0}, "HSE06 against r²SCAN+rVV10": {"on_each_member's_sign": {"agree": 5, "disagree": 0}, "on_each_pair's_order": {"agree": 9, "disagree": 0, "too_close_to_tell": 1}, "mean_difference": -0.306, "mean_absolute_difference_as_percent_of_the_mean_size": 2.4, "mean_absolute_difference_in_changes_between_members_as_percent_of_their_mean_size": 10.2}}}, {"quantity": "the wurtzite phase's e33, in C/m²", "methods_and_checks": ["DFT, for one domain at 0 K, from structures that the learned potential PET-MAD proposed. Each functional has its own relaxations. This quantity wasn't checked against measurements in GaN."], "members": [{"member": "Mg", "r²SCAN+rVV10": 1.11, "r²SCAN": 1.03, "PBEsol": 1.1, "LDA": 1.18, "HSE06": 1.04}, {"member": "Ca", "r²SCAN+rVV10": 1.15, "r²SCAN": 1.07, "PBEsol": 1.13, "LDA": 1.22, "HSE06": 1.08}, {"member": "Zn", "r²SCAN+rVV10": 0.98, "r²SCAN": 0.9, "PBEsol": 0.97, "LDA": 1.06, "HSE06": 0.9}, {"member": "Be", "r²SCAN+rVV10": 1.06, "r²SCAN": 0.95, "PBEsol": 1.08, "LDA": 1.21, "HSE06": 0.97}, {"member": "Sr", "r²SCAN+rVV10": 0.87, "r²SCAN": 0.81, "PBEsol": 0.88, "LDA": 0.95, "HSE06": 0.84}], "agreement": {"margin": 0.015, "all methods": {"on_each_member's_sign": {"agree": 5, "disagree": 0}, "on_each_pair's_order": {"agree": 8, "disagree": 1, "too_close_to_tell": 1}}, "r²SCAN against r²SCAN+rVV10": {"on_each_member's_sign": {"agree": 5, "disagree": 0}, "on_each_pair's_order": {"agree": 10, "disagree": 0}, "mean_difference": -0.082, "mean_absolute_difference_as_percent_of_the_mean_size": 7.9, "mean_absolute_difference_in_changes_between_members_as_percent_of_their_mean_size": 14.5}, "PBEsol against r²SCAN+rVV10": {"on_each_member's_sign": {"agree": 5, "disagree": 0}, "on_each_pair's_order": {"agree": 10, "disagree": 0}, "mean_difference": -0.002, "mean_absolute_difference_as_percent_of_the_mean_size": 1.4, "mean_absolute_difference_in_changes_between_members_as_percent_of_their_mean_size": 14.5}, "LDA against r²SCAN+rVV10": {"on_each_member's_sign": {"agree": 5, "disagree": 0}, "on_each_pair's_order": {"agree": 8, "disagree": 1, "too_close_to_tell": 1}, "mean_difference": 0.09, "mean_absolute_difference_as_percent_of_the_mean_size": 8.7, "mean_absolute_difference_in_changes_between_members_as_percent_of_their_mean_size": 24.6}, "HSE06 against r²SCAN+rVV10": {"on_each_member's_sign": {"agree": 5, "disagree": 0}, "on_each_pair's_order": {"agree": 10, "disagree": 0}, "mean_difference": -0.068, "mean_absolute_difference_as_percent_of_the_mean_size": 6.6, "mean_absolute_difference_in_changes_between_members_as_percent_of_their_mean_size": 18.8}}}, {"quantity": "the wurtzite phase's d33 with its plane clamped, in pm/V", "methods_and_checks": ["DFT, for one domain at 0 K, from structures that the learned potential PET-MAD proposed. Each functional has its own relaxations. This quantity wasn't checked against measurements in GaN."], "members": [{"member": "Mg", "r²SCAN+rVV10": 3.58, "r²SCAN": 3.35, "PBEsol": 3.75, "LDA": 3.81, "HSE06": 3.35}, {"member": "Ca", "r²SCAN+rVV10": 4.21, "r²SCAN": 3.95, "PBEsol": 4.4, "LDA": 4.47, "HSE06": 3.92}, {"member": "Zn", "r²SCAN+rVV10": 2.97, "r²SCAN": 2.73, "PBEsol": 3.08, "LDA": 3.15, "HSE06": 2.72}, {"member": "Be", "r²SCAN+rVV10": 3.18, "r²SCAN": 2.89, "PBEsol": 3.43, "LDA": 3.62, "HSE06": 2.94}, {"member": "Sr", "r²SCAN+rVV10": 3.15, "r²SCAN": 2.97, "PBEsol": 3.39, "LDA": 3.39, "HSE06": 3.06}], "agreement": {"margin": 0.05, "all methods": {"on_each_member's_sign": {"agree": 5, "disagree": 0}, "on_each_pair's_order": {"agree": 9, "disagree": 1}}, "r²SCAN against r²SCAN+rVV10": {"on_each_member's_sign": {"agree": 5, "disagree": 0}, "on_each_pair's_order": {"agree": 9, "disagree": 0, "too_close_to_tell": 1}, "mean_difference": -0.24, "mean_absolute_difference_as_percent_of_the_mean_size": 7.0, "mean_absolute_difference_in_changes_between_members_as_percent_of_their_mean_size": 8.6}, "PBEsol against r²SCAN+rVV10": {"on_each_member's_sign": {"agree": 5, "disagree": 0}, "on_each_pair's_order": {"agree": 9, "disagree": 0, "too_close_to_tell": 1}, "mean_difference": 0.192, "mean_absolute_difference_as_percent_of_the_mean_size": 5.6, "mean_absolute_difference_in_changes_between_members_as_percent_of_their_mean_size": 12.0}, "LDA against r²SCAN+rVV10": {"on_each_member's_sign": {"agree": 5, "disagree": 0}, "on_each_pair's_order": {"agree": 9, "disagree": 0, "too_close_to_tell": 1}, "mean_difference": 0.27, "mean_absolute_difference_as_percent_of_the_mean_size": 7.9, "mean_absolute_difference_in_changes_between_members_as_percent_of_their_mean_size": 18.9}, "HSE06 against r²SCAN+rVV10": {"on_each_member's_sign": {"agree": 5, "disagree": 0}, "on_each_pair's_order": {"agree": 9, "disagree": 0, "too_close_to_tell": 1}, "mean_difference": -0.22, "mean_absolute_difference_as_percent_of_the_mean_size": 6.4, "mean_absolute_difference_in_changes_between_members_as_percent_of_their_mean_size": 14.4}}}, {"quantity": "the wurtzite phase's thickness coupling kt², in %", "methods_and_checks": ["DFT, for one domain at 0 K, from structures that the learned potential PET-MAD proposed. Each functional has its own relaxations. This quantity wasn't checked against measurements in GaN."], "members": [{"member": "Mg", "r²SCAN+rVV10": 3.5, "r²SCAN": 3.1, "PBEsol": 3.4, "LDA": 3.9, "HSE06": 3.2}, {"member": "Ca", "r²SCAN+rVV10": 4.1, "r²SCAN": 3.6, "PBEsol": 3.9, "LDA": 4.4, "HSE06": 3.7}, {"member": "Zn", "r²SCAN+rVV10": 2.5, "r²SCAN": 2.1, "PBEsol": 2.4, "LDA": 2.7, "HSE06": 2.2}, {"member": "Be", "r²SCAN+rVV10": 2.8, "r²SCAN": 2.3, "PBEsol": 2.9, "LDA": 3.5, "HSE06": 2.4}, {"member": "Sr", "r²SCAN+rVV10": 2.3, "r²SCAN": 2.0, "PBEsol": 2.3, "LDA": 2.5, "HSE06": 2.2}], "agreement": {"margin": 0.15, "all methods": {"on_each_member's_sign": {"agree": 5, "disagree": 0}, "on_each_pair's_order": {"agree": 9, "disagree": 0, "too_close_to_tell": 1}}, "r²SCAN against r²SCAN+rVV10": {"on_each_member's_sign": {"agree": 5, "disagree": 0}, "on_each_pair's_order": {"agree": 9, "disagree": 0, "too_close_to_tell": 1}, "mean_difference": -0.42, "mean_absolute_difference_as_percent_of_the_mean_size": 13.8, "mean_absolute_difference_in_changes_between_members_as_percent_of_their_mean_size": 10.9}, "PBEsol against r²SCAN+rVV10": {"on_each_member's_sign": {"agree": 5, "disagree": 0}, "on_each_pair's_order": {"agree": 9, "disagree": 0, "too_close_to_tell": 1}, "mean_difference": -0.06, "mean_absolute_difference_as_percent_of_the_mean_size": 3.3, "mean_absolute_difference_in_changes_between_members_as_percent_of_their_mean_size": 15.2}, "LDA against r²SCAN+rVV10": {"on_each_member's_sign": {"agree": 5, "disagree": 0}, "on_each_pair's_order": {"agree": 10, "disagree": 0}, "mean_difference": 0.36, "mean_absolute_difference_as_percent_of_the_mean_size": 11.8, "mean_absolute_difference_in_changes_between_members_as_percent_of_their_mean_size": 26.1}, "HSE06 against r²SCAN+rVV10": {"on_each_member's_sign": {"agree": 5, "disagree": 0}, "on_each_pair's_order": {"agree": 9, "disagree": 0, "too_close_to_tell": 1}, "mean_difference": -0.3, "mean_absolute_difference_as_percent_of_the_mean_size": 9.9, "mean_absolute_difference_in_changes_between_members_as_percent_of_their_mean_size": 15.2}}}, {"quantity": "the wurtzite phase's C33, in GPa", "methods_and_checks": ["DFT, for one domain at 0 K, from structures that the learned potential PET-MAD proposed. Each functional has its own relaxations. Against measurements, the stiffness of stress-free cells in r²SCAN+rVV10 had errors of −2 to +5% (5 values) in GaN."], "members": [{"member": "Mg", "r²SCAN+rVV10": 310.0, "r²SCAN": 309.0, "PBEsol": 292.0, "LDA": 311.0, "HSE06": 311.0}, {"member": "Ca", "r²SCAN+rVV10": 273.0, "r²SCAN": 271.0, "PBEsol": 258.0, "LDA": 274.0, "HSE06": 275.0}, {"member": "Zn", "r²SCAN+rVV10": 332.0, "r²SCAN": 329.0, "PBEsol": 314.0, "LDA": 335.0, "HSE06": 330.0}, {"member": "Be", "r²SCAN+rVV10": 333.0, "r²SCAN": 330.0, "PBEsol": 315.0, "LDA": 333.0, "HSE06": 331.0}, {"member": "Sr", "r²SCAN+rVV10": 277.0, "r²SCAN": 273.0, "PBEsol": 261.0, "LDA": 279.0, "HSE06": 276.0}], "agreement": {"margin": 1.5, "all methods": {"on_each_member's_sign": {"agree": 5, "disagree": 0}, "on_each_pair's_order": {"agree": 8, "disagree": 0, "too_close_to_tell": 2}}, "r²SCAN against r²SCAN+rVV10": {"on_each_member's_sign": {"agree": 5, "disagree": 0}, "on_each_pair's_order": {"agree": 9, "disagree": 0, "too_close_to_tell": 1}, "mean_difference": -2.6, "mean_absolute_difference_as_percent_of_the_mean_size": 0.9, "mean_absolute_difference_in_changes_between_members_as_percent_of_their_mean_size": 4.0}, "PBEsol against r²SCAN+rVV10": {"on_each_member's_sign": {"agree": 5, "disagree": 0}, "on_each_pair's_order": {"agree": 9, "disagree": 0, "too_close_to_tell": 1}, "mean_difference": -17.0, "mean_absolute_difference_as_percent_of_the_mean_size": 5.6, "mean_absolute_difference_in_changes_between_members_as_percent_of_their_mean_size": 4.6}, "LDA against r²SCAN+rVV10": {"on_each_member's_sign": {"agree": 5, "disagree": 0}, "on_each_pair's_order": {"agree": 9, "disagree": 0, "too_close_to_tell": 1}, "mean_difference": 1.4, "mean_absolute_difference_as_percent_of_the_mean_size": 0.5, "mean_absolute_difference_in_changes_between_members_as_percent_of_their_mean_size": 4.0}, "HSE06 against r²SCAN+rVV10": {"on_each_member's_sign": {"agree": 5, "disagree": 0}, "on_each_pair's_order": {"agree": 8, "disagree": 0, "too_close_to_tell": 2}, "mean_difference": -0.4, "mean_absolute_difference_as_percent_of_the_mean_size": 0.5, "mean_absolute_difference_in_changes_between_members_as_percent_of_their_mean_size": 6.3}}}]}